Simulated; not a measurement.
{"formula": "PaPdCu4", "space_group": "F-43m", "property": "electric field gradients and quadrupole couplings", "method": {"name": "r²SCAN", "program": "dft", "known_error": "In our tests on 74 crystals, 83 quadrupole couplings of various elements lay typically 10% from the measured ones, and within 25% four times in five, though small ones can be far off."}, "notes": ["The gradients are for atoms at rest. Vzz is the tensor's principal value of largest size. A coupling is the size of eQVzz/h, for the isotope's tabulated quadrupole moment Q (Stone, IAEA, INDC(NDS)-0833, 2021).", "Spin–orbit coupling is left out, which can move the gradients at and beside Pa. In our tests it moved some heavy elements' by next to nothing, and Bi's in Bi₂Se₃ by over half.", "The remaining notes are on the crystal's structure and ground state.", "Few compounds of Pa have been made, so a missing competing phase is likelier than usual.", "DFT can miss strong correlation in the 5f bands of protactinium, so the real states at the Fermi level may be quite different."], "values": {"sites": {"Pa": {"Vzz_1e21_V_per_m2": 0.0}, "Pd": {"Vzz_1e21_V_per_m2": 0.0}, "Cu": {"Vzz_1e21_V_per_m2": -4.3, "asymmetry": 0.0, "Vzz_axis": "along ⟨111⟩", "isotope": "63Cu", "quadrupole_coupling_size_MHz": 22.9, "highest_NQR_line_MHz": 11.4}}}, "structure": {"cell": {"a": 7.02}, "sites": [["Pa", "4a", 0, 0, 0], ["Pd", "4c", 0.25, 0.25, 0.25], ["Cu", "16e", 0.6238, 0.6238, 0.6238]], "relaxed_in": "r²SCAN", "starting_structure": "a calculated one from the Open Quantum Materials Database"}, "ground_state": {"method": "r²SCAN", "program": "dft", "energy_above_hull_meV_per_atom": 0, "magnetic_order": "none"}, "notes_on_the_results": {"notes": ["Among the atoms of Cu, Vzz lies along 4 different directions.", "By Löwdin's projections, Cu's d orbitals hold 9.67 electrons, and dxy + dx²−y² − (dxz + dyz)/2 − dz² is −0.03, with z along the axis of Vzz. These counts move charge from anions to cations, so they compare only between sites with like neighbours, and to about 0.03 electron. A positive imbalance makes Vzz more positive, but uneven p orbitals, which aren't counted, often outweigh it."]}, "run_times": {"this_property": ["r²SCAN single point with electric field gradients, 2 runs (6 atoms): 24 s (13×13×13 k-mesh) and 40 s (17×17×17 k-mesh) on 4 vCPUs (Intel Xeon).", "r²SCAN single point (6 atoms, 1,024 k-points): 32 s on 4 vCPUs (Intel Xeon).", "Together these used 6.4 vCPU-minutes."]}}